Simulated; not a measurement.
{"formula": "KAg2SbS4", "space_group": "I-42m", "property": "the gap and the moments in a hybrid functional", "method": {"name": "a hybrid functional, starting from the crystal as relaxed in r²SCAN+rVV10", "program": "dft", "settings": {"hybrid": "B3LYP"}, "run_in": "B3LYP", "as_run": ["The DFT code calculated the crystal as relaxed in r²SCAN+rVV10, with no atom moved, in B3LYP, which has 20% exact exchange at every range, with parameters fitted to molecules."], "in_general": "Bands and any moments are made self-consistent in the hybrid from the ground state's magnetic order, with atoms held and without spin–orbit coupling. The less a crystal screens, the more exact exchange it needs. In our tests against 125 nonmagnetic solids' measured gaps, HSE06 was mostly nearer where PBE0 gave under 5 eV, which averaged 0.5 too wide. PBE0 was nearer above. Beyond 6.5 eV both fell short. The DFT code gives the levels and the moments, and our own scripts find the band edges among them."}, "notes": ["The DFT code calculated the crystal as relaxed in r²SCAN+rVV10, with no atom moved, in B3LYP, which has 20% exact exchange at every range, with parameters fitted to molecules."], "structure": {"cell": {"a": 6.865, "c": 8.349}, "sites": [["K", "2a", 0, 0, 0], ["Ag", "4d", 0, 0.5, 0.25], ["Sb", "2b", 0, 0, 0.5], ["S", "8i", 0.1996, 0.1996, 0.3409]], "relaxed_in": "r²SCAN+rVV10", "starting_structure": "a measured one from the Crystallography Open Database"}, "values": {"band_gap_by_B3LYP_in_eV": 1.55}, "notes_on_the_results": {"notes": ["Band gap (B3LYP): 1.55 eV, indirect, from the zone-boundary point k = (0, 0, 1) to Γ. The least direct gap is 2.43 eV, at the zone-boundary point k = (0, 0, 1). r²SCAN+rVV10's own gap is 0.59 eV, and its least direct gap is 1.34 eV. Here k is in the reciprocal axes of the conventional cell."]}, "run_times": {"this_calculation": ["B3LYP single point (8 atoms, 5×5×5 k-mesh): 19 s on 16 vCPUs (AMD EPYC).", "B3LYP single point with band energies (8 atoms, 5×5×5 k-mesh, bands at 2 k-points): 41 s on 16 vCPUs (AMD EPYC).", "Together these used 16 vCPU-minutes."]}}